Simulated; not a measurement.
{"formula": "CaRhIrP2", "space_group": "C2/m", "property": "Bader charges", "method": {"name": "r²SCAN, with Bader's analysis of the density", "program": "our DFT code", "known_error": "In our tests on over 100 crystals, our DFT code's and VASP's mean charges of an element differed by 0.01 e in the median, and by about 0.3 e at most, in perchlorates, where our DFT code's match a calculation with all the electrons."}, "notes": ["Sites are numbered by element in the order of the structure's list, and are given only where an element's atoms differ by 0.05 e or more.", "A Bader charge is not an oxidation state: in a salt it's usually smaller, and in an alloy it also counts how the atoms share the space.", "Our own script averages the atoms' charges, and gives any maximum of the density on a bond between two like atoms of a non-metal or metalloid to those atoms.", "Electrons between the atoms, as in an electride, count as an atom's unless the density has a maximum there.", "The values leave out spin–orbit coupling."], "structure": {"cell": {"a": 11.622, "b": 3.97, "c": 8.927, "beta": 120.74}, "sites": [["Ca", "4i", 0.1921, 0, 0.1519], ["Rh", "4i", 0.0448, 0, 0.7274], ["Ir", "4i", 0.3487, 0, 0.5822], ["P", "4i", 0.1409, 0, 0.5557], ["P", "4i", 0.4506, 0, 0.143]], "relaxed_in": "r²SCAN", "starting_structure": "a calculated one from the Alexandria database"}, "values": {"mean_charges_e": {"Ca": 1.44, "Rh": -0.39, "Ir": -0.41, "P": -0.32}, "charges_of_unlike_sites_e": {"P1": -0.01, "P2": -0.63}, "mean_basin_volumes_Å3": {"Ca": 13.6, "Rh": 19.0, "Ir": 19.2, "P": 18.4}}, "ground_state": {"method": "r²SCAN", "program": "our DFT code", "energy_above_hull_meV_per_atom": 87, "magnetic_order": "none"}, "run_times": {"this_property": ["Our DFT code, r²SCAN single point with Bader charges (10 atoms, 525 k-points): 28 s on 16 vCPUs (Intel Xeon)."]}}